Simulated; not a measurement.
{"material": "amorphous Hf₆₄Si₂₂Zr₁₄ oxide", "nominal_atomic_percent": {"Hf": 21.33, "O": 66.67, "Si": 7.33, "Zr": 4.67}, "how_its_cells_were_made": "The learned potential PET-MAD-S 1.6 cooled 6 melts of about 100 atoms (starting temperature 4100 to 4500 K) at 90 to 99 K/ps, with its pressure corrected to DFT's, to 45% of their starting temperature, and then to 300 K in a few ps. VASP, in r²SCAN+rVV10 without spin, then relaxed each glass's atoms and volume at 0 K. Springs kept the hot anions from pairing. So fast a quench leaves more disorder than a real glass has, and the composition may really crystallise or unmix.", "cell": "Number 2 of 6. One cell's values scatter about the glass's.", "atoms_in_the_cell": {"Hf": 22, "O": 68, "Si": 8, "Zr": 4}, "structure": {"method": "A learned potential's quench, last relaxed in r²SCAN+rVV10 by our DFT code.", "cubic_cell_side_angstrom": 10.78, "positions_angstrom": {"Hf": [[9.43, 9.85, 3.75], [0.63, 9.13, 8.16], [7.73, 8.86, 8.81], [6.89, 9.43, 5.48], [5.57, 7.7, 0.18], [9.18, 7.03, 6.44], [0.28, 0.71, 0.58], [5.79, 0.91, 9.15], [8.44, 2.64, 10.28], [7.92, 1.5, 6.53], [4.59, 0.65, 4.61], [0.15, 4.27, 1.42], [1.88, 10.57, 3.23], [5.39, 2.61, 1.66], [3.88, 5.26, 1.38], [3.2, 10.0, 10.62], [2.77, 6.39, 9.29], [5.49, 4.44, 8.98], [7.41, 5.23, 2.6], [2.78, 2.95, 10.2], [10.54, 3.68, 5.1], [3.19, 3.0, 7.01]], "O": [[7.04, 10.52, 7.75], [5.89, 5.48, 7.32], [3.21, 5.53, 3.27], [5.35, 7.2, 5.2], [9.39, 10.42, 0.19], [3.58, 9.8, 3.94], [6.81, 9.55, 10.51], [5.65, 4.6, 1.9], [4.27, 4.15, 5.7], [4.35, 7.58, 7.66], [9.32, 4.84, 2.44], [1.64, 2.4, 8.4], [7.0, 7.88, 6.96], [3.38, 3.26, 1.9], [9.55, 2.23, 1.37], [3.88, 1.14, 10.29], [6.11, 9.35, 3.64], [9.7, 5.33, 5.55], [4.89, 9.67, 6.16], [2.25, 8.26, 2.42], [3.72, 1.33, 6.25], [10.64, 8.61, 1.71], [4.52, 10.02, 8.78], [6.46, 0.7, 5.35], [7.28, 6.54, 1.04], [5.11, 2.82, 3.94], [8.55, 8.23, 4.82], [3.47, 8.0, 10.27], [5.22, 0.83, 2.53], [0.23, 0.24, 7.52], [6.84, 3.1, 6.09], [10.0, 2.52, 6.88], [0.63, 9.47, 4.54], [1.7, 3.54, 5.74], [0.33, 7.66, 6.4], [8.26, 8.98, 2.09], [8.09, 0.56, 2.85], [6.78, 7.19, 9.38], [2.62, 7.57, 5.12], [9.68, 4.34, 10.52], [0.73, 6.17, 1.37], [9.14, 7.95, 10.36], [7.39, 3.06, 2.31], [7.59, 1.97, 8.57], [4.8, 7.05, 1.95], [1.16, 2.58, 0.51], [4.77, 9.49, 1.05], [2.43, 9.36, 7.33], [10.73, 0.32, 2.65], [9.41, 8.77, 7.79], [6.66, 1.5, 0.23], [8.73, 10.66, 5.42], [4.67, 3.52, 10.68], [10.15, 1.76, 9.51], [2.31, 4.95, 10.74], [2.67, 1.47, 3.86], [1.22, 10.13, 9.92], [4.96, 2.54, 8.29], [6.64, 5.03, 4.41], [3.35, 4.51, 8.47], [2.15, 0.13, 1.31], [8.88, 6.11, 8.17], [1.14, 7.29, 8.96], [7.23, 4.26, 9.96], [0.37, 7.06, 3.8], [0.85, 3.76, 3.31], [9.19, 2.47, 4.21], [4.74, 5.94, 10.23]], "Si": [[4.0, 9.23, 7.42], [5.61, 6.94, 6.76], [8.62, 2.08, 2.75], [1.09, 7.92, 5.0], [9.3, 8.94, 0.83], [5.8, 3.83, 5.09], [0.14, 1.73, 8.05], [0.87, 7.45, 2.29]], "Zr": [[8.48, 5.97, 10.06], [4.06, 7.81, 3.72], [2.88, 3.62, 3.91], [6.53, 10.28, 1.79]]}}, "density": {"method": "The volume that VASP's r²SCAN+rVV10 gave after the learned potential's quench.", "known_error": "It was 4% from the measured density (root mean square) in 45 oxide glasses and dense films.", "g_per_cm3": 7.43}, "thermal_conductivity": {"method": "Calculated by the harmonic theory of Allen and Feldman, in r²SCAN+rVV10 without spin, by our plane-wave PAW DFT code. That relaxed the cell's atoms again at its volume, to 0.003 eV/Å, and found its force constants by perturbation theory, at 500 eV and Γ. They were interpolated to 4×4×4 wavevectors, with the long-ranged forces of the Born charges. A mode's diffusivity sums its couplings to the others by the heat flux, and we gave that sum's delta function a Gaussian's standard deviation of 1.2 meV, which is four spacings of the lower half of the modes. The modes have Bose–Einstein statistics, and the structure is frozen at every temperature. Anharmonicity, the long free paths of sound waves, any electrons' heat and a film's interfaces are left out.", "known_error": "It usually reads low, and it failed its check on films. For about 55 bulk oxide glasses at room temperature, it gave a median 0.8 of the measured value, and 0.65 to 1.1 for eight in ten. About a quarter of those were measured as diffusivities, which we multiplied by our own heat capacities. For 19 oxide and nitride films the median was 0.8 too, but that range was 0.5 to 1.6, and it predicted the changes between one laboratory's films no better than assuming none. In–Zn and In–Ga–Zn oxides read 0.45 to 0.75, and no oxide of Hf or Zr could be checked. Other temperatures are nearly unchecked, and the cold values can be much lower still, as Si₃N₄'s was at 100 K.", "at_300_k_w_per_m_k": 0.775, "along_x_y_and_z_at_300_k_w_per_m_k": [0.776, 0.78, 0.77], "by_temperature_w_per_m_k": {"100 K": 0.378, "150 K": 0.526, "200 K": 0.636, "250 K": 0.717, "300 K": 0.775, "400 K": 0.85, "500 K": 0.893, "600 K": 0.92}}, "dielectric_response": {"method": "Perturbation theory in r²SCAN+rVV10 by our DFT code, on a shifted 2×2×2 mesh, with the ions' part from the harmonic modes at Γ. One soft mode can dominate that part in a cell.", "known_error": "These weren't themselves checked against measurements. In 356 oxide cells both constants were a median 2% above those of a method in VASP, whose static constant erred by about 25% against measured oxides. That one was 1.6 to 1.8 times too high for five of nine films with much La or Zr, and only 0.4 to 0.6 of the four highest measured constants, those of Nb₂O₅, SrTa₂O₆, LaLuO₃ and a bismuth borate.", "electronic_dielectric_constant": 3.97, "static_dielectric_constant": 17.2, "mean_born_charges_e": {"Hf": 4.94, "O": -2.33, "Si": 3.6, "Zr": 5.18}}, "run_times": ["r²SCAN+rVV10 relaxation, perturbation theory with a field and Allen–Feldman sums in our DFT code (102 atoms): 776 s on 16 vCPUs (AMD EPYC)."]}